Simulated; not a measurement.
{"formula": "Mg3Se2S", "space_group": "Cc", "property": "piezoelectric response", "method": {"name": "r²SCAN+rVV10, from the Berry phases and stresses of strained cells, the Born charges and the vibrations at Γ, at 0 K, with the response to a field in r²SCAN", "program": "dft", "known_error": "In our tests of r²SCAN on three crystals like wurtzite, d₃₃ was 2 to 20% from the measured one, and a soft crystal's coefficients, or those whose electrons' and atoms' parts largely cancel, can be much further off."}, "notes": ["The coefficients are the independent ones of one domain, in Voigt's notation, with x along a and y in the plane of a and b. e is for a held strain, and d for a free crystal.", "The remaining notes are on the crystal's structure and ground state.", "The gap in r²SCAN+rVV10 is typically 20 to 30% too narrow, by our tests."], "structure": {"cell": {"a": 7.143, "b": 12.379, "c": 7.138, "beta": 109.4}, "sites": [["Mg", "4a", 0, 0.0774, 0], ["Mg", "4a", 0.0032, 0.2436, 0.5133], ["Mg", "4a", 0.0176, 0.4162, 0.0138], ["Se", "4a", 0.3811, 0.0839, 0.1337], ["Se", "4a", 0.3824, 0.2525, 0.6336], ["S", "4a", 0.3818, 0.4186, 0.1342]], "relaxed_in": "r²SCAN+rVV10", "starting_structure": "a calculated one from the Alexandria database"}, "values": {"largest_longitudinal_e_C_per_m2": 0.32, "largest_longitudinal_d_pC_per_N": 5.8, "largest_shear_d_pC_per_N": 10.0, "size_of_hydrostatic_d_pC_per_N": 0.0, "largest_longitudinal_g_mV_m_per_N": 95.6, "largest_thickness_coupling_k2_percent": 1.9, "largest_shear_thickness_coupling_k2_percent": 4.5, "largest_clamped_film_e31f_C_per_m2": 0.28, "largest_harvesting_figure_GPa": 1.4, "e_C_per_m2": {"e11": 0.22, "e12": -0.22, "e13": 0.0, "e15": 0.16, "e24": 0.16, "e26": -0.22, "e31": 0.16, "e32": 0.16, "e33": -0.32, "e35": 0.0}, "d_pC_per_N": {"d11": 4.1, "d12": -4.1, "d13": 0.0, "d15": 5.6, "d24": 5.9, "d26": -8.1, "d31": 2.9, "d32": 2.9, "d33": -5.8, "d35": -0.1}, "elastic_constants_GPa": {"C11": 84.9, "C12": 41.8, "C13": 35.7, "C22": 84.8, "C23": 35.9, "C33": 90.5, "C44": 15.8, "C55": 15.7, "C66": 21.6, "C15": 8.4, "C25": -8.2, "C35": 0.0, "C46": -8.3}}, "ground_state": {"method": "r²SCAN+rVV10", "program": "dft", "energy_above_hull_meV_per_atom": 39, "magnetic_order": "none"}, "notes_on_the_results": {"notes": ["The longitudinal e is largest in size along (x, y, z) = (0.00, 0.00, 1.00), at −0.32 C/m². Of that, +0.48 comes from the electrons with the atoms held, and −0.80 from the atoms' shifts.", "A plate's most nearly longitudinal thickness vibration has a coupling k² of up to 1.9%, with the plate's normal along (x, y, z) = (0.00, 0.00, 1.00). Along it, the static permittivity with the cell held is 6.5, and the stiffness against stretching is 91 GPa. A shear thickness vibration's k² is up to 4.5%, with the normal along b. Its motion is along (x, y, z) = (0.82, 0.00, −0.58), with an e of 0.27 C/m² in size and a stiffness at zero field of 27.4 GPa. The static permittivity along that normal is 6.5.", "In a film that its substrate holds in the plane, the transverse coefficient e₃₁,f, which is the charge on its faces for a stretch in the plane, is up to 0.28 C/m² in size, with the film's normal along (x, y, z) = (−0.47, 0.82, 0.33). With that normal, e₃₁,f is −0.28 C/m² for any stretch in the plane. Of the −0.28, +0.43 comes from the electrons with the atoms held, and −0.71 from the atoms' shifts. The harvesting figure e₃₁,f²/ε is up to 1.4 GPa, with the normal along (x, y, z) = (−0.47, 0.82, 0.33), where the film's relative permittivity is 6.6.", "In size, the largest longitudinal d is 5.8 pC/N, along (x, y, z) = (0.00, 0.00, 1.00). The largest voltage coefficient g of a plate with electrodes on its faces, which is d over the free crystal's permittivity, both along its normal, is 95.6 mV m/N, along (x, y, z) = (0.00, 0.00, 1.00). The largest shear coefficient of any cut is 10.0 pC/N in size, with the field along b, and the shear in a plane that contains the field. The hydrostatic coefficient, which is the polarisation that an equal pressure on all sides gives, is 0.0 pC/N in size."]}, "run_times": {"this_property": ["r²SCAN+rVV10 finite-difference Γ-point phonons with their ground state (12 atoms, 36 k-points): 93 s on 16 vCPUs (AMD EPYC).", "r²SCAN DFPT permittivity and Born charges with their ground state (12 atoms, 36 k-points, further k-points of its own for the field's response): 87 s on 4 vCPUs (Intel Xeon Platinum 8259CL).", "r²SCAN+rVV10 single point with Berry-phase polarisation, 5 runs (12 atoms, 4×4×4 k-mesh): 67 to 73 s each on 4 vCPUs (AMD EPYC), summing to 5.8 min.", "r²SCAN+rVV10 single point with Berry-phase polarisation, 4 runs (12 atoms, 4×4×4 k-mesh): 33 to 39 s each on 16 vCPUs (AMD EPYC), summing to 2.4 min.", "Together these used 92 vCPU-minutes."]}}